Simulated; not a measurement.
{"material": "P6₃/mmc Ta₂GaC(0001) on Immm CsS(011)", "family": "metals on semiconductors and insulators", "design": {"substrate": "CsS", "film": "Ta2GaC", "fit": 1}, "method": "One abrupt interface between two stoichiometric slabs in vacuum, at 0 K, with the film strained to the substrate. Indices are on the axes of each space group's standard setting. Each crystal was relaxed beforehand in r²SCAN+rVV10 in VASP. The learned potential PET-MAD ranked its faces and endings, and with D3 chose the arrangement, and but for magnetic metals and some other magnets set the film's thinning and inner displacements and each slab's far face, which DFT holds as they are. r²SCAN+rVV10 in our DFT code (PAW, 480 eV, dipole correction) relaxed up to 6 Å on each side of the interface, and the same atoms of each slab alone, for up to three pairs of endings. The values are those of the pair with the highest work of separation less the cost of its two cuts, which is the potential's less what the bare slabs gain in DFT. Band edges are those of the unstrained bulk crystals in HSE06, plus any spin–orbit shift from r²SCAN in VASP, lined up by the atoms' potentials in each slab's middle, and followed to the interface along any field there.", "check_against_measurements": {"summary": "The barriers were compared with published measurements on 249 pairs, whatever face was measured and with a pair's two barriers related by its measured gap, and were 0.45 eV off for electrons and 0.53 for holes (root mean square), with the largest misses on wide gaps. Their differences between two substrates under one metal beat predicting none, though for electrons only narrowly without the gaps of over 5 eV, but those between two metals on one substrate didn't: they were 0.44 eV off against 0.38, though 70% of those measured at 0.2 eV or more had the right sign. The works were compared with those of 62 pairs, mostly from liquid drops on ceramics or glass and then raised by 28% (the median by which the solid metals' calculated surface energies exceed their liquids' measured surface tensions), and were 0.76 J/m² too high on average, most of all on nitrides, SiC and diamond, and their differences were worse than predicting none (1.04 against 0.54 J/m²). The dipole is unchecked. Where two metals' barriers were calculated to differ by 0.65 eV or more, the measured difference was typically a third of that, so a ranking of metals is the calculation's, and may not hold in real contacts. The 25 electron barriers that were calculated at 0.6 eV or less, with 1.5 eV or more for holes, were 0.5 eV too low on average. About a fifth of the library was added after this comparison: most of its magnets, ordered alloys and semimetals, every crystal of over 24 atoms, and those with Pr, Nd or a noble gas. Eleven electron barriers with those metals, seven of them Cr's, were then 0.77 eV off, or 0.43 without Cr on BN, which was 2.2 eV too low. Three more were stopped unfinished.", "properties": {"electron barrier": {"bar": "missed, with an error in a change of substrate of 0.63 eV, against a bar of 0.40 and 1.31 for predicting no change", "least_change_taken_as_resolved": "0.65 eV"}, "hole barrier": {"bar": "missed, with an error in a change of substrate of 0.80 eV, against a bar of 0.40 and 1.71 for predicting no change", "least_change_taken_as_resolved": "0.8 eV"}}, "failed": {"a barrier's change between two metals on one substrate": "an error of 0.44 eV, against a bar of 0.40 and 0.38 for predicting no change", "work of separation": "an error in a change of 1.04 J/m², against a bar of 0.45 and 0.54 for predicting no change"}}, "known_limit": "Against measurements of liquid metals on crystals with a gap, this method's works of separation did worse than predicting no change. They are those of ideal, clean faces, and can be many times the measured ones, above all on diamond, SiC and nitrides. Our DFT code often warns that a k-mesh, which is shifted off Γ, lacks the crystal's symmetry. For 107 bulk crystals with that warning, the HSE06 gaps were within 0.1 eV of VASP's. Its effect on the slabs is untested.", "warnings": ["Nothing tests how far the two crystals would react in time, or whether this interface could be grown. Other faces, endings or oxygen contents can give very different values."], "caution": "Some of these results are doubtful; see the notes after them.", "substrate": {"formula": "CsS", "space_group": "Immm", "lattice_lengths_A": [5.132, 7.331, 8.886], "face": "(011)", "cells_in_the_ending": 1, "outer_planes_before_relaxing": "Cs, S at 0.5 Å, S at 2.1 Å, Cs at 2.7 Å", "on_the_relaxed_bare_face": "each element's outermost atom lies at a depth of 0.0 Å for Cs and 0.5 Å for S", "hse06_gap_eV": 2.7, "r2scan_rvv10_gap_without_spin_orbit_coupling_eV": 1.91, "spin_orbit_coupling_included": true, "bare_ionisation_energy_eV": 3.28, "bare_electron_affinity_eV": 0.58}, "film": {"formula": "Ta2GaC", "space_group": "P6_3/mmc", "lattice_lengths_A": [3.097, 3.097, 13.534], "face": "(0001)", "cells_in_the_ending": 1, "outer_planes_before_relaxing": "Ta, C at 1.2 Å, Ta at 2.5 Å", "on_the_relaxed_bare_face": "each element's outermost atom lies at a depth of 0.0 Å for Ta, 1.2 Å for C and 4.7 Å for Ga", "note": "The lattice lengths are the unstrained crystal's, and the bare levels the strained film's.", "bare_work_function_eV": 5.1}, "fit": "11 cells of Ta₂GaC(0001) on 3 of CsS(011), with [1-100] along [100], in 88.7 Å² and 136 atoms; the film is strained by +1.5% and −4.3% in the plane and +1.3% along its normal", "values": {"electron_barrier_eV": 2.6, "hole_barrier_eV": 0.11, "work_of_separation_J_per_m2": 1.92, "shortest_distance_across_A": 2.5, "interface_dipole_eV": 1.92}, "standard_errors": {"electron_barrier_eV": 0.2, "hole_barrier_eV": 0.2, "interface_dipole_eV": 0.2}, "definitions": {"electron_barrier_eV": "The substrate's conduction edge less the Fermi level.", "hole_barrier_eV": "The Fermi level less the substrate's valence edge.", "work_of_separation_J_per_m2": "The energy to part the interface into two relaxed slabs, with the film still strained.", "shortest_distance_across_A": "The shortest distance between an atom of the substrate and one of the film.", "interface_dipole_eV": "How far joining raises the film's levels against the substrate's, from where a common vacuum level puts them.", "standard_errors": "Rough allowances for tied endings, a field in a slab, charge in r²SCAN's bands or a semimetal's gap on the k-mesh. They aren't statistical, and leave out the method's own error."}, "search": ["the learned potential PET-MAD, with D3's dispersion, relaxed 32 placings of 2 pairs of endings, and has a work of separation of 2.07 J/m² for this one", "CsS ends, before relaxing and in one cell of its face, in Cs, S at 0.5 Å, S at 2.1 Å, Cs at 2.7 Å", "Ta₂GaC ends, before relaxing and in one cell of its face, in Ta, C at 1.2 Å, Ta at 2.5 Å"], "other_endings": [], "bonding": "shortest distance across 2.50 Å (Ta–S, the film's atom first); contacts within 1.17 times their covalent radii and 0.7 Å of both atoms' shortest: Ta–S 10.1 per nm² at 2.50–2.55 Å, Ta–Cs 2.3 per nm² at 3.78–4.44 Å", "structure": {"cell_A": [[5.132, 0.0, 0.0], [-2.566, 17.279, 0.0], [0.0, 0.0, 48.0]], "symbols": "Cs S S Cs Cs S S Cs Cs S S Cs Cs S S Cs Cs S S Cs Cs S S Cs Cs S S Cs Cs S S Cs Cs S S Cs Cs S S Cs Cs S S Cs Cs S S Cs Ga Ta C Ta Ga Ta C Ta Ga Ta C Ta Ga Ta C Ta Ga Ta C Ta Ga Ta C Ta Ga Ta C Ta Ga Ta C Ta Ga Ta C Ta Ga Ta C Ta Ga Ta C Ta Ga Ta C Ta Ga Ta C Ta Ga Ta C Ta Ga Ta C Ta Ga Ta C Ta Ga Ta C Ta Ga Ta C Ta Ga Ta C Ta Ga Ta C Ta Ga Ta C Ta Ga Ta C Ta", "substrate_atoms": 48, "positions_from_the_learned_potential_A": [[-0.0, 2.55, 6.74], [2.56, 0.3, 7.24], [2.56, 1.63, 8.89], [2.56, 5.11, 9.39], [2.57, 1.47, 12.39], [2.57, 4.95, 12.91], [0.0, 0.53, 14.53], [0.0, 4.0, 15.05], [0.0, 0.38, 18.04], [0.0, 3.85, 18.56], [0.0, 5.19, 20.19], [2.57, 2.91, 20.7], [-0.07, 4.93, 23.76], [2.48, 2.66, 24.17], [3.77, 4.32, 27.88], [-0.09, 1.44, 25.96], [2.56, 8.31, 6.74], [-0.01, 6.06, 7.24], [-0.01, 7.39, 8.89], [-0.01, 10.87, 9.39], [0.0, 7.23, 12.39], [0.0, 10.7, 12.91], [2.57, 6.29, 14.53], [2.57, 9.76, 15.05], [2.57, 6.14, 18.04], [2.57, 9.61, 18.56], [2.57, 10.95, 20.19], [0.0, 8.67, 20.7], [2.53, 10.78, 23.65], [-0.04, 8.51, 24.17], [0.29, 10.48, 27.92], [2.58, 7.59, 26.09], [-0.0, 14.07, 6.74], [2.56, 11.82, 7.24], [2.56, 13.15, 8.89], [2.56, 16.63, 9.39], [2.57, 12.99, 12.39], [2.57, 16.46, 12.91], [0.0, 12.04, 14.53], [0.0, 15.52, 15.05], [0.0, 11.89, 18.04], [0.0, 15.37, 18.56], [0.0, 16.71, 20.19], [2.57, 14.43, 20.7], [-0.01, 16.54, 23.54], [2.57, 14.35, 24.09], [2.82, 15.3, 27.93], [0.03, 13.4, 25.96], [2.89, 12.13, 41.26], [2.02, 13.71, 39.1], [1.18, 12.13, 37.84], [2.91, 12.13, 36.56], [2.11, 13.7, 34.4], [2.91, 12.14, 32.22], [1.17, 12.1, 30.96], [2.02, 13.73, 29.72], [-2.25, 15.27, 41.26], [2.02, 16.85, 39.1], [1.18, 15.28, 37.84], [-2.22, 15.28, 36.56], [2.11, 16.85, 34.4], [-2.23, 15.29, 32.26], [1.21, 15.29, 30.96], [2.01, 16.88, 29.7], [0.32, 13.7, 41.26], [-0.54, 15.28, 39.1], [-1.38, 13.7, 37.84], [0.34, 13.71, 36.56], [-0.45, 15.27, 34.4], [0.34, 13.7, 32.22], [-1.4, 13.73, 30.96], [-0.57, 15.28, 29.73], [0.32, 1.14, 41.26], [4.59, 2.71, 39.1], [3.75, 1.14, 37.84], [0.34, 1.14, 36.56], [4.68, 2.71, 34.4], [0.34, 1.14, 32.24], [3.74, 1.18, 31.0], [4.6, 2.72, 29.68], [0.32, 16.85, 41.26], [2.02, 1.14, 39.1], [-1.38, 16.85, 37.84], [0.34, 16.85, 36.56], [2.11, 1.14, 34.4], [0.35, 16.84, 32.23], [-1.39, 16.85, 30.95], [2.03, 1.16, 29.77], [0.32, 4.28, 41.26], [-0.54, 5.85, 39.1], [3.75, 4.28, 37.84], [0.34, 4.28, 36.56], [-0.45, 5.85, 34.4], [0.34, 4.28, 32.25], [3.75, 4.29, 30.98], [-0.52, 5.86, 29.7], [2.89, 2.71, 41.26], [2.02, 4.28, 39.1], [1.18, 2.71, 37.84], [2.91, 2.71, 36.56], [2.11, 4.28, 34.4], [2.91, 2.72, 32.26], [1.19, 2.72, 30.98], [2.06, 4.29, 29.7], [0.32, 7.42, 41.26], [-0.54, 8.99, 39.1], [3.75, 7.42, 37.84], [0.34, 7.42, 36.56], [-0.45, 8.99, 34.4], [0.34, 7.42, 32.25], [3.74, 7.39, 31.02], [-0.56, 8.95, 29.71], [2.89, 5.85, 41.26], [2.02, 7.42, 39.1], [1.18, 5.85, 37.84], [2.91, 5.85, 36.56], [2.11, 7.42, 34.4], [2.91, 5.84, 32.27], [1.19, 5.84, 30.99], [2.03, 7.4, 29.78], [0.32, 10.56, 41.26], [-0.54, 12.13, 39.1], [-1.38, 10.56, 37.84], [0.34, 10.56, 36.56], [-0.45, 12.13, 34.4], [0.34, 10.56, 32.27], [-1.36, 10.56, 30.96], [-0.54, 12.11, 29.72], [2.89, 8.99, 41.26], [2.02, 10.56, 39.1], [1.18, 8.99, 37.84], [2.91, 8.99, 36.56], [2.11, 10.56, 34.4], [2.91, 9.01, 32.24], [1.17, 8.99, 30.97], [2.0, 10.55, 29.73]], "relaxed_positions_A": [[-0.0, 2.55, 6.74], [2.56, 0.3, 7.24], [2.56, 1.63, 8.89], [2.56, 5.11, 9.39], [2.57, 1.47, 12.39], [2.57, 4.95, 12.91], [0.0, 0.53, 14.53], [0.0, 4.0, 15.05], [0.0, 0.38, 18.04], [0.0, 3.85, 18.56], [0.0, 5.19, 20.19], [2.57, 2.91, 20.7], [-0.07, 4.98, 23.73], [2.51, 2.73, 24.13], [3.86, 4.3, 27.94], [-0.05, 1.44, 25.9], [2.56, 8.31, 6.74], [-0.01, 6.06, 7.24], [-0.01, 7.39, 8.89], [-0.01, 10.87, 9.39], [0.0, 7.23, 12.39], [0.0, 10.7, 12.91], [2.57, 6.29, 14.53], [2.57, 9.76, 15.05], [2.57, 6.14, 18.04], [2.57, 9.61, 18.56], [2.57, 10.95, 20.19], [0.0, 8.67, 20.7], [2.52, 10.81, 23.64], [-0.06, 8.56, 24.16], [0.24, 10.5, 27.98], [2.52, 7.56, 26.09], [-0.0, 14.07, 6.74], [2.56, 11.82, 7.24], [2.56, 13.15, 8.89], [2.56, 16.63, 9.39], [2.57, 12.99, 12.39], [2.57, 16.46, 12.91], [0.0, 12.04, 14.53], [0.0, 15.52, 15.05], [0.0, 11.89, 18.04], [0.0, 15.37, 18.56], [0.0, 16.71, 20.19], [2.57, 14.43, 20.7], [-0.0, 16.58, 23.53], [2.58, 14.42, 24.1], [2.8, 15.31, 27.98], [0.03, 13.4, 25.94], [2.88, 12.14, 41.29], [2.02, 13.71, 39.13], [1.18, 12.14, 37.87], [2.9, 12.14, 36.59], [2.11, 13.71, 34.43], [2.91, 12.14, 32.22], [1.17, 12.11, 30.98], [2.0, 13.71, 29.77], [-2.25, 15.28, 41.29], [2.02, 16.85, 39.13], [1.18, 15.28, 37.87], [-2.23, 15.28, 36.59], [2.11, 16.85, 34.43], [-2.21, 15.29, 32.24], [1.2, 15.29, 30.97], [1.98, 16.89, 29.75], [0.32, 13.71, 41.29], [-0.55, 15.28, 39.13], [-1.39, 13.71, 37.87], [0.34, 13.71, 36.59], [-0.46, 15.28, 34.43], [0.34, 13.71, 32.22], [-1.4, 13.74, 30.97], [-0.57, 15.29, 29.75], [0.32, 1.14, 41.29], [4.58, 2.71, 39.13], [3.75, 1.14, 37.87], [0.34, 1.14, 36.59], [4.67, 2.71, 34.43], [0.35, 1.14, 32.24], [3.74, 1.18, 31.02], [4.59, 2.7, 29.74], [0.32, 16.85, 41.29], [2.02, 1.14, 39.13], [-1.39, 16.85, 37.87], [0.34, 16.85, 36.59], [2.11, 1.14, 34.43], [0.36, 16.84, 32.24], [-1.39, 16.85, 30.96], [2.03, 1.16, 29.81], [0.32, 4.28, 41.29], [-0.55, 5.85, 39.13], [3.75, 4.28, 37.87], [0.34, 4.28, 36.59], [-0.46, 5.85, 34.43], [0.36, 4.28, 32.25], [3.75, 4.29, 31.0], [-0.53, 5.87, 29.74], [2.88, 2.71, 41.29], [2.02, 4.28, 39.13], [1.18, 2.71, 37.87], [2.9, 2.71, 36.59], [2.11, 4.28, 34.43], [2.92, 2.72, 32.26], [1.19, 2.74, 30.98], [2.07, 4.29, 29.72], [0.32, 7.42, 41.29], [-0.55, 9.0, 39.13], [3.75, 7.42, 37.87], [0.34, 7.42, 36.59], [-0.46, 8.99, 34.43], [0.35, 7.43, 32.25], [3.74, 7.39, 31.03], [-0.59, 8.95, 29.76], [2.88, 5.85, 41.29], [2.02, 7.43, 39.13], [1.18, 5.85, 37.87], [2.9, 5.85, 36.59], [2.11, 7.42, 34.43], [2.92, 5.85, 32.26], [1.2, 5.83, 30.99], [2.03, 7.41, 29.83], [0.32, 10.57, 41.29], [-0.55, 12.14, 39.13], [-1.39, 10.57, 37.87], [0.34, 10.57, 36.59], [-0.46, 12.14, 34.43], [0.36, 10.56, 32.24], [-1.37, 10.55, 30.97], [-0.56, 12.13, 29.78], [2.88, 8.99, 41.29], [2.02, 10.57, 39.13], [1.18, 8.99, 37.87], [2.9, 9.0, 36.59], [2.11, 10.57, 34.43], [2.92, 9.0, 32.25], [1.18, 9.0, 30.97], [2.0, 10.56, 29.75]], "largest_force_eV_per_A": 0.053}, "notes_on_the_results": {"warnings": ["The Fermi level has reached r²SCAN's own valence band, whose carriers hold it back, so the barriers are less sure. The edges are read just behind the relaxed atoms.", "The joined cell has rearranged, moving an atom of S in CsS by 2.5 Å, and another search could end elsewhere.", "The crystals have begun to react or mix, and the values include that. These atoms have lost at least half of their shortest bonds to their own crystal, and are bonded to the other: 3 S of CsS (from S to Ta).", "The calculated cell of CsS differs in shape from its measured one by over 5%, so the fit and the strains may not be the real crystal's."]}, "run_times": ["structure search with the learned potential PET-MAD and D3 (136 atoms): 222 s on 16 vCPUs (AMD EPYC).", "r²SCAN+rVV10 potentials and edges of a bulk crystal in our DFT code (4 atoms): 5 s on 16 vCPUs (AMD EPYC).", "HSE06 band edges of a bulk crystal in our DFT code (4 atoms): 7 s on 16 vCPUs (AMD EPYC).", "r²SCAN+rVV10 relaxation of a slab in our DFT code, 3 runs (48 to 136 atoms): 29 to 808 s each on 16 vCPUs (AMD EPYC, Intel Xeon).", "r²SCAN+rVV10 single point of a slab in our DFT code, 3 runs (48 to 136 atoms): 82 to 303 s each on 16 vCPUs (AMD EPYC, Intel Xeon)."]}